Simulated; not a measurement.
{"formula": "Ag2HgSnF8", "space_group": "P2/m", "property": "relaxed structure and formation energy", "method": {"name": "r²SCAN", "program": "dft", "known_error": "On oxides and halides in our tests, it missed measured formation enthalpies by 0.07 eV per atom and volumes by 1% on average. Its competing phases and elements may have used any of our builds. Put on one zero, their energies agreed within 0.13 meV per atom in nine of ten, but about one magnetic run in fifty ended in another state."}, "notes": ["The values with spin–orbit coupling rest on a further run, with no atom moved. All the others leave it out.", "The hull is built from a list of measured and predicted phases of these elements, in the same method. Most of those were relaxed by a learned potential and then loosely by DFT, which in a few left the potential's cell as it was.", "In our tests the cohesive energies of 22 transition metals missed by 0.4 eV per atom on average, and a compound carries its elements' errors in proportion.", "A label such as F1 counts that element's sites, in the structure's order.", "Our list of phases has no other structure of this formula, so none was compared.", "r²SCAN puts Cu's and Ag's filled d levels too high, so such a compound's gap is typically 1 to 2 eV too narrow, and can close."], "structure": {"cell": {"a": 4.941, "b": 7.449, "c": 5.289, "beta": 93.52}, "sites": [["Ag", "2i", 0, 0.2542, 0], ["Hg", "1g", 0.5, 0, 0.5], ["Sn", "1h", 0.5, 0.5, 0.5], ["F", "2m", 0.1767, 0, 0.2449], ["F", "2n", 0.1667, 0.5, 0.2753], ["F", "4o", 0.3588, 0.3043, 0.7103]], "relaxed_in": "r²SCAN", "before_relaxation": {"source": "a calculated one from the Alexandria database", "space_group": "P2/m", "cell": {"a": 5.2, "b": 7.524, "c": 5.39, "beta": 93.44}, "sites": [["Ag", "2i", 0, 0.2519, 0], ["Hg", "1g", 0.5, 0, 0.5], ["Sn", "1h", 0.5, 0.5, 0.5], ["F", "2m", 0.2065, 0, 0.2203], ["F", "2n", 0.2082, 0.5, 0.2385], ["F", "4o", 0.3293, 0.3034, 0.6847]]}}, "values": {"formation_energy_eV_per_atom": -1.931, "energy_above_hull_meV_per_atom": 23, "cohesive_energy_eV_per_atom": 3.31, "band_gap_eV": 1.16, "gap_is_direct": true, "least_direct_gap_eV": 1.16, "density_g_per_cm3": 5.87, "volume_Å3_per_atom": 16.19, "magnetic_order": "none", "formation_energy_with_spin_orbit_eV_per_atom": -1.924, "band_gap_with_spin_orbit_eV": 1.12, "least_direct_gap_with_spin_orbit_eV": 1.12, "dimensions_of_bonding": 3, "is_polar": false, "nearest_neighbours_Å": {"Sn–F": 1.97, "Hg–F": 2.03, "Ag–F": 2.43}, "neighbours": {"Ag": "6 F (2 at 2.43, 2 at 2.44 and 2 at 2.45 Å) [AgF₆ octahedron, angles 75 to 102°]", "Hg": "6 F (2 at 2.03 and 4 at 2.64 Å, the nearest two 180° apart)", "Sn": "6 F (2 at 1.97 and 4 at 1.99 Å) [SnF₆ octahedron, angles 86 to 94°]", "F1": "1 Hg at 2.03 Å and 2 Ag at 2.43 Å", "F2": "1 Sn at 1.97 Å and 2 Ag at 2.45 Å", "F3": "1 Sn at 1.99 Å, 1 Ag at 2.44 Å and 1 Hg at 2.64 Å"}, "shortest_distances_of_other_pairs_Å": {"Ag–Ag": 3.66, "Hg–Sn": 3.72, "Ag–Sn": 3.96, "Ag–Hg": 3.98}, "lowest_mixture_of_other_formulas": [{"formula": "Ag2SnF6", "space_group": "C2/m", "share_of_atoms": 0.75, "formation_energy_eV_per_atom": -2.068, "structure_is_from": "our own calculations"}, {"formula": "HgF2", "space_group": "Fm-3m", "share_of_atoms": 0.25, "formation_energy_eV_per_atom": -1.614, "structure_is_from": "the Materials Project"}], "energy_above_that_mixture_meV_per_atom": 23}, "notes_on_the_results": {"notes": ["DFT reaches this structure both by itself and after a learned potential has taken the relaxation's first steps. No distortion of lower symmetry was looked for, except any that an order of spins or orbitals brings, so the crystal may be unstable against one.", "Through its 6 F, Ag shares edges with 2 Ag, and corners with 4 Hg and 4 Sn. Through its 6 F, Hg shares edges with 2 Sn, and corners with 8 Ag. Through its 6 F, Sn shares edges with 2 Hg, and corners with 8 Ag.", "The formation energy is relative to fcc Ag, solid Hg, grey Sn and F₂ molecules.", "No lower state came from starting with parallel or opposed spins.", "The band gap is direct, at Γ."]}, "run_times": {"relaxation_and_ground_state": ["The learned potential PET-MAD, first guess at the structure, which DFT may not use (12 atoms): 18 s on 4 vCPUs (AMD EPYC).", "r²SCAN single point, 6 runs (12 atoms): from 5 s (36 k-points) to 18 s (48 k-points, spin-polarised) on 4 vCPUs, summing to 72 s.", "r²SCAN relaxation, 2 runs (12 atoms): 13 s (36 k-points, 7 steps) and 21 s (48 k-points, 9 steps) on 4 vCPUs (AMD EPYC).", "r²SCAN single point with band energies (12 atoms, 48 k-points, bands at 128 k-points): 6 s on 16 vCPUs (AMD EPYC).", "r²SCAN single point with band energies (12 atoms, 48 k-points, bands at 5 k-points): 6 s on 4 vCPUs (AMD EPYC).", "r²SCAN+SOC single point with band energies (12 atoms, 36 k-points, bands at 13 k-points): 6 s on 16 vCPUs (AMD EPYC).", "Together these used 12 vCPU-minutes."]}}